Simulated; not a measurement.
{"formula": "Cs4CrS4", "space_group": "P4_2/nmc", "property": "band gap", "method": {"name": "HSE06, without phonons or spin–orbit coupling", "program": "dft", "known_error": "In our tests on 44 magnetic insulators of 3d metals, HSE06 missed the measured gap, mostly an edge of absorption, by 0.7 eV on average, and was usually too wide."}, "notes": ["HSE06 can open a false gap in a magnetic chalcogenide, pnictide or intermetallic compound of V, Cr, Fe, Co or Ni that is really a metal, or make a real gap far too wide: in one of our tests three times the measured one.", "The remaining notes are on the crystal's structure and ground state.", "r²SCAN+rVV10 can choose the wrong magnetic order, or give one to a crystal that really has none."], "caution": "The crystal's structure or ground state is in some doubt; see the notes after the results.", "values": {"band_gap_eV": 2.47, "gap_type": "indirect", "valence_top_at": "Γ", "conduction_bottom_at": "R", "least_direct_gap_eV": 2.58, "least_direct_gap_at": "X"}, "structure": {"origin_choice": 2, "cell": {"a": 9.44, "c": 7.169}, "sites": [["Cs", "8g", 0.25, 0.0335, 0.6062], ["Cr", "2a", 0.75, 0.25, 0.75], ["S", "8g", 0.25, 0.5566, 0.08]], "relaxed_in": "r²SCAN+rVV10", "starting_structure": "a calculated one from the Alexandria database"}, "ground_state": {"method": "r²SCAN+rVV10", "program": "dft", "energy_above_hull_meV_per_atom": 0, "band_gap_eV": 1.34, "magnetic_order": "antiferromagnetic", "kind_of_order_is_decided_in_this_method": false}, "notes_on_the_results": {"notes": ["The remaining notes are on the crystal's structure and ground state.", "The magnetic order is undecided, since the lowest states are too close to rank with confidence. The spins lie 7.2 Å or more apart and hardly couple, so they would be paramagnetic at all but the lowest temperatures.", "The gap depends on the order: in r²SCAN+rVV10 and on the same k-points, another state, with a net moment of 2.0 μB per formula unit, has a gap that is 0.12 eV narrower."]}, "run_times": {"this_property": ["HSE06 single point with band energies (18 atoms, 3×3×3 k-mesh, bands at 5 k-points, spin-polarised): 42 s on 16 vCPUs (AMD EPYC)."]}}